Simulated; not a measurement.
{"formula": "LaScRuGe2", "space_group": "I-4m2", "property": "Mössbauer parameters", "of": {"nucleus": "99Ru"}, "method": {"name": "r²SCAN", "program": "dft", "known_error": "In our tests its isomer shifts missed 11 measured ones by 0.06 mm/s on average, of a range of 1.9."}, "notes": ["The parameters are for atoms at rest. Velocities are for the γ ray of 89.4 keV. The coupling is eQVzz, for the excited level's tabulated quadrupole moment Q of +231 mb (Stone, IAEA, INDC(NDS)-0833, 2021).", "The isomer shift is against Ru metal, from the density at the nucleus by a straight line that is fitted to the measured shifts of 11 sites. Four of those are complex ions, which we calculated in salts of our own choice. We haven't compared this nucleus's calculated couplings with measured ones."], "structure": {"cell": {"a": 4.167, "c": 11.715}, "sites": [["La", "2a", 0, 0, 0], ["Sc", "2c", 0, 0.5, 0.25], ["Ru", "2d", 0, 0.5, 0.75], ["Ge", "4e", 0, 0, 0.3894]], "relaxed_in": "r²SCAN", "starting_structure": "a calculated one from the Alexandria database"}, "values": {"sites": {"Ru": {"isomer_shift_mm_per_s": -0.46, "quadrupole_coupling_mm_per_s": 0.0, "Vzz_1e21_V_per_m2": 0.059, "asymmetry": 0, "Vzz_axis": "along c"}}}, "ground_state": {"method": "r²SCAN", "program": "dft", "energy_above_hull_meV_per_atom": 81, "magnetic_order": "none"}, "notes_on_the_results": {"notes": ["By Löwdin's projections, Ru's d orbitals hold 7.48 electrons, and dxy + dx²−y² − (dxz + dyz)/2 − dz² is +0.14, with z along the axis of Vzz. These counts move charge from anions to cations, so they compare only between sites with like neighbours, and to about 0.03 electron. A positive imbalance makes Vzz more positive, but uneven p orbitals, which aren't counted, often outweigh it."]}, "run_times": {"this_property": ["r²SCAN single point with electric field gradients, 2 runs (5 atoms): 55 s (4,000 k-points) and 55 s (1,944 k-points) on 4 vCPUs (Intel Xeon).", "r²SCAN single point (5 atoms, 864 k-points): 22 s on 4 vCPUs (Intel Xeon).", "Together these used 8.8 vCPU-minutes."]}}